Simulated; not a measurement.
{"formula": "Ca3InP3", "space_group": "Pnma", "property": "point defect", "of": {"defect": "In on Ca's site", "site": ["Ca", "4c", 0.2698, 0.25, 0.2896]}, "method": {"name": "r²SCAN supercell at one k-point, searched from several starting structures in PBEsol, corrected for its size, and set against HSE06's band edges", "program": "VASP 6.6.1, with our DFT code for the band edges and the permittivity, and pydefect 0.10.1 for the correction"}, "notes": ["Only the nearest neighbours are listed, so longer bonds may be left out.", "The remaining notes are on the crystal's structure and ground state.", "The gap in r²SCAN is typically 20 to 30% too narrow, by our tests."], "caution": "Some of these results are doubtful; see the notes after them.", "structure": {"cell": {"a": 12.064, "b": 4.145, "c": 13.512}, "sites": [["Ca", "4c", 0.0665, 0.25, 0.1016], ["Ca", "4c", 0.2698, 0.25, 0.2896], ["Ca", "4c", 0.3471, 0.25, 0.0053], ["In", "4c", 0.0508, 0.25, 0.7], ["P", "4c", 0.0511, 0.25, 0.367], ["P", "4c", 0.1028, 0.25, 0.8865], ["P", "4c", 0.2526, 0.25, 0.6287]], "relaxed_in": "r²SCAN", "starting_structure": "a calculated one from the Materials Project"}, "values": {"host_band_gap_eV": 1.68, "stable_charges": null, "transition_levels": [{"charges": "+1/0", "above_valence_band_eV": null, "below_conduction_band_eV": null}, {"charges": "0/-1", "above_valence_band_eV": null, "below_conduction_band_eV": null}], "formation_energy_with_fermi_level_at_valence_band_top_eV": {"+1": 0.19, "0": null, "-1": 2.78}, "formation_energy_with_fermi_level_in_mid_gap_eV": null, "growth_for_these_energies": {"favours_the_defect": "most", "chemical_potentials_from_elements_at_0_K_eV": {"In": -0.28, "Ca": -1.91}, "in_equilibrium_with": ["solid CaIn₂P₂ from the Materials Project", "solid Ca₃In₂P₄ (structure by analogy)"]}, "opposite_growth": {"chemical_potentials_from_elements_at_0_K_eV": {"In": -0.14, "Ca": -1.5}, "in_equilibrium_with": ["solid Ca₁₁InP₉ (structure by analogy)"], "adds_to_formation_energy_eV": 0.27}, "unpaired_electrons": {"+1": 0, "0": 1, "-1": 0}}, "ground_state": {"method": "r²SCAN", "program": "our DFT code", "energy_above_hull_meV_per_atom": 0, "magnetic_order": "none"}, "notes_on_the_results": {"notes": ["Charges from +1 to −1 were calculated, in a supercell of 84 atoms whose images lie 12.1 Å apart. There, at one mean-value k-point, away from Γ, VASP relaxed 13 defect structures with PBEsol, and then, with r²SCAN, the best at each charge that the defect held. A relaxation stops, often at its first step in the second functional, once it is predicted to gain under 4 meV more in the first or 8 meV in the second, and that gain is counted. One that runs out of steps may have up to 50 meV left. The size correction (after Kumagai and Oba) uses a static permittivity of 16 to 22 by axis. Of three sites it is on the one that is lowest at a charge of +1, by 0.19 and 0.59 eV in PBEsol. Its other charges were started only there, and on another site its levels may differ.", "Aligned by the mean electrostatic potential, HSE06's valence-band top lies 0.25 eV below r²SCAN's, and its conduction-band bottom 0.11 eV above r²SCAN's, whose gap is 1.31 eV with the supercell's settings. Unless it is said below, a deep level stays put while those edges move, so its depth changes by that edge's shift.", "The charges' crossing (+1/−1) lies 1.30 eV above the valence-band top.", "At a charge of +1, it has 5 P at 2.64 to 2.95 Å and 2 In at 3.29 Å, where Ca had 5 P at 2.84 to 3.02 Å and 2 In at 3.23 Å. At a charge of −1, it has 5 P at 2.85 to 3.27 Å, 2 In at 3.19 Å and 1 Ca at 3.34 Å, where Ca had 5 P at 2.84 to 3.02 Å, 2 In at 3.23 Å and 1 Ca at 3.53 Å. At a charge of 0 the defect has the localised electron. 37% of its orbital is on one In, with 35% in all on five P nearby. The In's 5 bonds to P, of 2.64 to 2.95 Å, lengthen by between 0.06 and 0.22 Å.", "The following capture's numbers are only for information, and aren't settled, since the energy of one of its two charges isn't. At a charge of 0 the defect can capture a hole from the valence-band top, which frees 1.07 eV. The atoms then move, by 2.4 amu^½ Å in mass-weighted distance, and give 0.35 eV to phonons, so the emission peaks at 0.72 eV. Of that relaxation, 0.09 eV is the correction for the cell's size, mostly for the ions' polarisation beyond it. The motion and its forces are only those within the cell. By the forces that set off that motion, the phonons' mean energy is 29 meV, and so the Huang–Rhys factor is 12. That makes the band 0.24 eV wide at half its height in the cold, and 0.33 eV at 300 K. The two states' parabolas cross 0.37 eV up, which is the classical barrier to capture without light. Any error in HSE06's gap passes into these energies.", "At a charge of 0 the electron is loosely trapped. In our tests such ones came out up to 1.1 eV deeper than in HSE06, so that charge's energy and levels aren't settled. That charge may be the lowest in mid-gap, so the energy there isn't settled. A separate search, for the crystal's doping limits, found this defect lower, with a formation energy at the valence-band top of 2.32 eV at a charge of −1, though perhaps on another site. So a stable charge or a level may be missing or wrong here.", "These numbers aren't settled, and are only for information. The charges that came out stable are +1, 0 and −1. With the Fermi level at the valence-band top, the formation energy came out at 1.26 eV at a charge of 0. A localised carrier's energy is from an orbital of the distorted cell without it, and moves with its band edge from r²SCAN to HSE06. Counted from the valence-band top, the runs put the level (+1/0) at 1.07 eV and the level (0/−1) at 1.52 eV. In mid-gap the formation energy came out at 1.02 eV."], "on_the_method": {"known_error": "This sort of defect wasn't checked systematically, but donors' levels deeper than 0.1 eV were 0.4 eV from measured ones on average, and anion vacancies' 0.6 eV; formation energies were 0.5 eV off for Schottky and Frenkel pairs, nearly all in halides, and a like calculation of neutral oxygen vacancies was 0.8 eV off."}}, "run_times": {"this_property": ["Our DFT code, r²SCAN single point (28 atoms, 20 k-points): 23 s on 4 vCPUs (Intel Xeon 6975P-C).", "Our DFT code, HSE06 single point with band energies (28 atoms, 12 k-points, bands at 1 k-point): 2.0 min on 32 vCPUs (Intel Xeon).", "Our DFT code, r²SCAN single point with band energies (28 atoms, 32 k-points, bands at 4 k-points): 13 s on 16 vCPUs (Intel Xeon).", "Our DFT code, r²SCAN DFPT Γ-point phonons, permittivity and Born charges with their ground state (28 atoms, 40 k-points, 176-point k-mesh for the density and further k-points of its own for the field's response): 7.5 min on 16 vCPUs (AMD EPYC).", "pydefect, finite-size charge corrections, 18 runs: 2 to 5 s each on 4 vCPUs (AMD EPYC), summing to 49 s.", "Its runs, timed or not, include those on the perfect crystal, and any on an element, but not those behind its hull of competing phases."]}}